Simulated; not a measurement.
{"formula": "K3Tl3SnO8", "space_group": "R-3m", "property": "Mössbauer parameters", "of": {"nucleus": "119Sn"}, "method": {"name": "r²SCAN", "program": "dft", "known_error": "In our tests its isomer shifts missed 27 measured ones by 0.12 mm/s on average, and its splittings were typically a quarter off, and too large for tin(II)."}, "notes": ["The parameters are for atoms at rest. Velocities are for the γ ray of 23.87 keV. The splitting has the sign of eQVzz, for the excited level's tabulated quadrupole moment Q of −132 mb (Stone, IAEA, INDC(NDS)-0833, 2021).", "The isomer shift is against CaSnO₃ or SnO₂, from the density at the nucleus by a straight line that is fitted to the measured shifts of 27 sites. How well it ranks similar crystals hasn't been tested.", "Spin–orbit coupling is left out, which can move the gradients at and beside Tl and Sn. In our tests it moved some heavy elements' by next to nothing, and Bi's in Bi₂Se₃ by over half.", "The remaining notes are on the crystal's structure and ground state.", "The gap of an oxide of Zn, Cd, In or tetravalent Sn in r²SCAN is often half the real one."], "structure": {"cell": {"a": 6.73, "c": 18.758}, "sites": [["K", "9d", 0.5, 0, 0.5], ["Tl", "9e", 0.5, 0, 0], ["Sn", "3a", 0, 0, 0], ["O", "6c", 0, 0, 0.2702], ["O", "18h", 0.1523, 0.8477, 0.0604]], "relaxed_in": "r²SCAN", "starting_structure": "a calculated one from the Alexandria database"}, "values": {"sites": {"Sn": {"isomer_shift_mm_per_s": 0.33, "quadrupole_splitting_mm_per_s": -0.41, "Vzz_1e21_V_per_m2": 4.93, "asymmetry": 0, "Vzz_axis": "along c"}}}, "ground_state": {"method": "r²SCAN", "program": "dft", "energy_above_hull_meV_per_atom": 1, "magnetic_order": "none"}, "notes_on_the_results": {"notes": ["By Löwdin's projections, Sn's valence shell holds 0.86 s and 1.53 p electrons, of which the p orbital along the axis of Vzz holds 0.53 electrons, and the two across it 0.50 each on average. These counts move charge from anions to cations, so they compare only between sites with like neighbours, and to about 0.03 electron. In our tests an imbalance of under 0.2 electron followed the gradient poorly. In a few test crystals an s electron was worth about +3.6 mm/s of shift, and a p electron −0.4."]}, "run_times": {"this_property": ["r²SCAN single point with electric field gradients (15 atoms, 196 k-points): 15 s on 4 vCPUs (Intel Xeon).", "r²SCAN single point (15 atoms, 196 k-points): 24 s on 4 vCPUs (Intel Xeon).", "Together these used 2.6 vCPU-minutes."]}}